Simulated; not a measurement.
{"formula": "Y2Ni2Ag", "space_group": "Cmmm", "property": "relaxed structure and formation energy", "method": {"name": "r²SCAN", "program": "dft", "known_error": "On alloys and other crystals with few anions or none in our tests, it missed measured formation enthalpies by 0.05 eV per atom and volumes by 1.5% on average. Its competing phases and elements may have used one too. Put on one zero, their energies agreed within 0.13 meV per atom in nine of ten, but about one magnetic run in fifty ended in another state."}, "notes": ["A learned potential took the relaxation's first steps, and DFT finished it. No distortion of lower symmetry was looked for, except any that an order of spins or orbitals brings, so the crystal may be unstable against one.", "The hull is built from a list of measured and predicted phases of these elements, in the same method. Most of those were relaxed by a learned potential and then loosely by DFT, which in a few left the potential's cell as it was.", "In our tests the cohesive energies of 22 transition metals missed by 0.4 eV per atom on average, and a compound carries its elements' errors in proportion.", "The states at the Fermi level are averaged over about 0.1 eV.", "The formation energy is relative to hcp Y (ferromagnetic in r²SCAN, unlike the real metal; the moments lower it by about 40 meV per atom), ferromagnetic fcc Ni and fcc Ag.", "Our list of phases has no other structure of this formula, so none was compared."], "values": {"formation_energy_eV_per_atom": -0.364, "energy_above_hull_meV_per_atom": 0, "cohesive_energy_eV_per_atom": 4.45, "band_gap_eV": 0.0, "states_at_fermi_level_per_eV_per_atom": 0.77, "unenhanced_sommerfeld_coefficient_mJ_per_K2_per_mol_of_atoms": 1.81, "density_g_per_cm3": 6.87, "volume_Å3_per_atom": 19.49, "magnetic_order": "none", "dimensions_of_bonding": 3, "is_polar": false, "nearest_neighbours_Å": {"Ni–Ni": 2.37, "Ni–Ag": 2.76, "Y–Ni": 2.81}, "neighbours": {"Y": "6 Ni (4 at 2.81 and 2 at 2.93 Å), 4 Ag at 3.24 Å and 5 Y (2 at 3.66, 1 at 3.69 and 2 at 3.74 Å)", "Ni": "2 Ni at 2.37 Å (109° apart), 1 Ag at 2.76 Å and 6 Y (4 at 2.81 and 2 at 2.93 Å)", "Ag": "2 Ni at 2.76 Å (180° apart) and 8 Y at 3.24 Å"}, "shortest_distances_of_other_pairs_Å": {"Ag–Ag": 3.66}, "lowest_mixture_of_other_formulas": [{"formula": "YNi", "space_group": "Pnma", "share_of_atoms": 0.423, "formation_energy_eV_per_atom": -0.374, "structure_is_from": "the Materials Project"}, {"formula": "YAg2", "space_group": "I4/mmm", "share_of_atoms": 0.3, "formation_energy_eV_per_atom": -0.315, "structure_is_from": "the Materials Project"}, {"formula": "Y15Ni32", "space_group": "F-43m", "share_of_atoms": 0.277, "formation_energy_eV_per_atom": -0.371, "structure_is_from": "the Materials Project"}], "energy_above_that_mixture_meV_per_atom": -8}, "structure": {"cell": {"a": 3.86, "b": 13.78, "c": 3.663}, "sites": [["Y", "4i", 0, 0.1338, 0], ["Ni", "4j", 0, 0.2998, 0.5], ["Ag", "2c", 0.5, 0, 0.5]], "relaxed_in": "r²SCAN", "before_relaxation": {"source": "a calculated one, made by putting other elements into a structure from the Materials Project or the Crystallography Open Database and relaxing it with the learned potential PET-OMat", "space_group": "Cmmm", "cell": {"a": 3.859, "b": 13.885, "c": 3.695}, "sites": [["Y", "4i", 0, 0.1348, 0], ["Ni", "4j", 0, 0.3018, 0.5], ["Ag", "2c", 0.5, 0, 0.5]]}}, "notes_on_the_results": {"notes": ["The relaxed crystal is itself among the listed phases, one from Alexandria.", "No lower state came from starting with parallel or opposed spins."]}, "run_times": {"relaxation_and_ground_state": ["The learned potential PET-OMat, first guess at the structure, which DFT may not use (5 atoms): 9 s on 4 vCPUs (AMD EPYC).", "r²SCAN single point, 15 runs: from 11 s (5 atoms, 336 k-points, light settings) to 35 s (10 atoms, 168 k-points, spin-polarised, light settings) on 4 vCPUs (AMD EPYC), summing to 5.5 min.", "r²SCAN single point, 2 runs (10 atoms, 168 k-points, spin-polarised, light settings): 15 to 16 s each on 16 vCPUs (AMD EPYC).", "r²SCAN relaxation (5 atoms, 400 k-points, 5 steps): 34 s on 4 vCPUs (AMD EPYC).", "r²SCAN single point with band energies (5 atoms, 448 k-points, bands at 364 k-points): 32 s on 4 vCPUs (AMD EPYC).", "Together these used 35 vCPU-minutes."]}}